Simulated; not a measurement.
{"step": "Co(Me-amd)2* → Co(Me-amd)* + Me-amd*", "covered_by": "Me-amd*, 4 in the cell, or 2.6 a nm²", "abbreviations": {"Me-amd": "N,N'-dimethylacetamidinate, C4H9N2"}, "face": "CoSi(100)", "about": "Part of a network of reactions for the thermal atomic layer deposition of CoSi on itself. The slab was cut from the crystal at rev-vdW-DF2's lattice (a = 4.419 Å), and is 7.5 Å thick, with its lowest 50% of atoms held and Co and Si outermost. In rev-vdW-DF2 it had the lowest surface energy, by only 1 to 3%, of 29 endings of 6 low-index faces that aren't polar, each in its smallest cell, at chemical potentials midway between those of the film's equilibria with its two neighbouring solids. In rev-vdW-DF2's tests of this slab with Cl, CO and an adatom, a finer k-mesh than the energies' moved an energy of adsorption by up to 0.008 eV (0.5%), a wider cell (where the site was the same) by 0.005 eV (0.3%), and more held layers by 0.01 eV (0.7%), where the percentages are of those energies' mean size. The clean slab has no moment in rev-vdW-DF2, but r²SCAN+rVV10 has a magnetic state that is 20 meV an atom lower, which isn't used.", "method": "Plane-wave PAW DFT in our DFT code. rev-vdW-DF2 made the structures and vibrations, from starts that learned potentials proposed, and r²SCAN+rVV10, optB88-vdW and RPBE are single points on those structures. optB88-vdW is close kin to rev-vdW-DF2, so their agreement shows little. RPBE has no dispersion, so it binds large fragments too weakly, to the slab and to each other. A star marks what is adsorbed. Energies are electronic, with no zero-point energy unless they say so. PET-MAD ran with D3 dispersion. The slab is Co64Si64, with its lowest 64 atoms held, in a cell of 1.56 nm² by 27.5 Å, with a dipole correction. Its k-mesh is 2×2 shifted for structures and 2×2 shifted for energies, which are extrapolated from a Gaussian smearing of 0.2 eV. Each energy had a search for lower electronic states. rev-vdW-DF2's also tested for a magnet, and the other methods have spin only where it found one. In a bond or a structure the slab's atoms are marked (s) and the layer's (l), and z is from the slab's highest atom under the layer alone. Atoms count as bonded within 1.22 times the sum of their covalent radii plus 0.1 Å, and hollows of different stacking aren't told apart. Wavenumbers are with the slab held still, so by the reduced mass the stretch of a bond to one of its atoms is too low, by up to about half where that atom is much the lighter. The layer is held still too, so the stretch of a heavy atom's bond to one of its light atoms can be several times too low. The layer's copies are spectators, and whatever the equation names is added to them. Every structure has that same count, which stay whole on the slab but are arranged anew, and its energy is taken against the layer alone, as its own search arranged it, which needn't be the lowest way. What is added can squeeze the spectators into the rest of a small cell, which can cost more than on a wide face at this coverage. Only a metal atom that is added, bare or in a complex, may bond to spectators, and not if one of its ligands is their like. Any other bond to one counts as another species, and so as another step. Whether such a layer would form, or last at a process's temperature, isn't tested here. Each reactant and product is at its lowest found, in a cell of its own with the whole layer. But Co(Me-amd)2* was sought by landing the free molecule, so a lower form may lie behind a barrier. A path may pass through such a form, and the values still count from the given one.", "the_layer_alone_in_rev-vdW-DF2": {"copies_by_their_bonds": {"N to 1 Co; N to 1 Si": 4}}, "search": "The learned potential PET-MAD began 32 scans, tried tops in 96 further arrangements of the spectators, and refined the lowest. A further search put DFT's top on the clean face among the spectators. Another search began from a low pose of Co(Me-amd)2* that DFT had relaxed. DFT tried only the lowest few paths, and a lower one may exist. Moves between sites, of the spectators too, are taken to be faster than the step.", "known_errors": ["Against 15 barriers of small molecules on Ru, Rh, Ir and NiAl, derived from measurements (three are those of functionals that match molecular beams, one of them RPBE), the mean absolute error was 0.41 eV (46% of the mean size) in rev-vdW-DF2, 0.50 (55%) in r²SCAN+rVV10, 0.35 (39%) in optB88-vdW and 0.16 (18%) in RPBE. On average rev-vdW-DF2 put the 7 from the gas 0.56 eV (77%) too low, the 5 splittings on the surface 0.29 eV (31%) too low and the 3 recombinations 0.28 eV (22%) too high. In rev-vdW-DF2, 29 differences between them of over 0.2 eV (0.87 on average) were 58% off, and 86% had the right sign. So rev-vdW-DF2 missed our pass mark (0.2 eV and 25%, with differences under 50% off and 85% right in sign). RPBE met it. Trends between faces are barely tested. No measured case had a halogen, a precursor or a large ligand, or was on Mo or a silicide.", "In all 26 whole reactions that were checked against tabulated enthalpies (of metal halides, carbonyls and RuO₄), all four methods put the way from the gaseous precursor to the film too far uphill, by a mean 1.6 to 1.9 eV a molecule (47% to 57% of the mean size). Their spread doesn't show this error, and how it's shared among the steps is unknown.", "That check is of clean faces. Among spectators only two values were checked, water's binding among O on Ru and CO's barrier to burning among O on Rh (with 0.44 of a layer, against the measured 0.5), and the mean absolute error was 0.18 eV (20% of the mean size) in rev-vdW-DF2, 0.33 (37%) in r²SCAN+rVV10, 0.18 (21%) in optB88-vdW and 0.27 (30%) in RPBE. These are too few for a pass.", "A lower arrangement may exist. A fragment that is no step's reactant has seldom had such a start.", "Of 161 random states and tops on covered faces, a search twice as long from another seed found one lower by over 0.1 eV for 29 (18%), by 1.12 eV at most, and only a higher one for 25. It found one for 1 of the 2 that had none.", "In 14 random cases with no spin in the narrower cells, VASP's r²SCAN+rVV10 gave the saddles' heights over their two ends within 0.008 eV of this program's on average (1.0% of their mean size), and 0.04 eV at worst."], "outcome": "The top is a saddle that was converged on DFT's forces, with a negative curvature along its mode. DFT relaxations from its two sides gave the structures before and after it. Those could stop at 0.05 eV/Å, so either may be a shelf and no true minimum.", "top_above_the_reactants_eV": {"covered": {"rev-vdW-DF2": 0.78, "optB88-vdW": 0.72, "RPBE": 0.66}}, "top_above_the_free_molecule_eV": {"covered": {"rev-vdW-DF2": -0.33, "optB88-vdW": -0.65, "RPBE": 4.65, "range": "5.30 eV, 282% of their mean size (0.32 eV without RPBE)", "signs": "differ, but only by RPBE's"}, "clean": {"rev-vdW-DF2": -3.29, "optB88-vdW": -3.32, "RPBE": -0.67}}, "rates": {"about": "By transition-state theory, at kT/h over the highest in free energy of the top and the two sides, with no tunnelling, diffusion or count of equivalent paths. Where two fragments meet, a constant is per site, and is to be multiplied by both coverages. The adsorbate's atoms vibrate harmonically on a rigid slab, with imaginary modes and those under 50 cm⁻¹ raised to that, which understates the entropy of what is loosely bound. They leave out the layer's own vibrations and the entropy of its arrangements. The products apart have no energy here, so no rise to them is counted.", "°C": [200, 300, 400], "forward": {"rev-vdW-DF2_zero_point_change_to_the_top_eV": -0.03, "rev-vdW-DF2_prefactor_over_the_top_at_300_°C_per_s": "6.4e+12", "log10_rate_constant_per_s": {"rev-vdW-DF2": [4.8, 6.2, 7.2], "r²SCAN+rVV10": [2.4, 4.3, 5.5], "optB88-vdW": [5.3, 6.7, 7.6], "RPBE": [6.0, 7.2, 8.1], "range": [3.6, 2.9, 2.6], "range_without_RPBE": [2.9, 2.4, 2.1]}}, "from_the_gas": {"about": "Of an ideal gas that is trapped at every collision, and then either leaves or takes this step, on 15 sites a nm². It assumes a free way to where the path begins, which may be a ready hole in the layer, so the real chance may be orders of magnitude lower.", "collisions_per_site_and_s_at_10_Pa": [5300.0, 4800.0, 4500.0], "log10_chance_per_collision_if_the_way_in_is_free": {"rev-vdW-DF2": [-11.7, -12.0, -12.2], "optB88-vdW": [-8.4, -9.3, -9.9], "RPBE": [-64.8, -55.9, -49.6], "range": [56.4, 46.6, 39.7], "range_without_RPBE": [3.3, 2.7, 2.3]}}}, "in_rev-vdW-DF2": {"apart": {"Co(Me-amd)2*": "Co to 3 Co and 2 Si; N to 1 Co (×2); N to 1 Si"}, "along_the_path": {"before": {"eV_against_the_top_on_the_structures_mesh": -0.78, "parting_Co1–N27_Å": 2.15, "bonded": "Co to 3 Co and 2 Si; N to 1 Co (×2); N to 1 Si"}, "top": {"eV_against_the_top_on_the_structures_mesh": 0.0, "parting_Co1–N27_Å": 2.82, "bonded": "Co to 1 Co and 2 Si; N to 1 Co (×2); N to 1 Si"}, "after": {"eV_against_the_top_on_the_structures_mesh": -0.25, "parting_Co1–N27_Å": 3.52, "bonded": "Co to 2 Co and 2 Si; N to 1 Co (×2); N to 1 Si"}}, "at_the_top": {"bonds_to_the_slab_Å": {"Co1–Si(s)": [2.16, 2.8], "Co1–Co(s)": [2.28], "N12–Co(s)": [2.03], "N21–Si(s)": [1.91], "N27–Co(s)": [1.93]}, "own_bonds_Å": {"Co1–N6": 1.91, "C2–N6": 1.46, "N6–C7": 1.35, "C7–C8": 1.52, "C7–N12": 1.34, "N12–C13": 1.46, "C17–N21": 1.45, "N21–C22": 1.36, "C22–C23": 1.51, "C22–N27": 1.32, "N27–C28": 1.45}, "bader_charge_e": -1.12, "bader_charges_e": {"Co1": 0.16, "C2": 0.34, "N6": -1.11, "C7": 0.99, "C8": 0.01, "N12": -1.08, "C13": 0.33, "C17": 0.33, "N21": -1.36, "C22": 0.99, "C23": 0.02, "N27": -1.11, "C28": 0.33}, "work_function_eV": {"the_layer_alone": 2.69, "with_it": 2.4}, "moment_of_the_cell_μB": 1.86, "wavenumbers_cm-1": "104i 80 108 118 124 148 148 160 187 190 192 211 221 230 236 263 264 287 300 307 323 338 368 382 393 420 429 467 493 535 554 562 566 623 626 807 809 979 983 994 1002 1020 1039 1066 1084 1087 1106 1108 1126 1131 1147 1153 1173 1336 1339 1349 1352 1370 1376 1403 1406 1418 1422 1426 1427 1438 1441 1448 1451 1463 1463 1468 1473 1489 1527 2877 2881 2900 2920 2934 2936 2937 2951 2962 2983 2985 2992 3018 3042 3062 3064 3065 3071", "to_the_nearest_spectators_Å": ["N21–H(l) 2.13", "H20–N(l) 2.30", "C17–H(l) 2.33"]}}, "notes": ["Each method takes the free molecule at its own lowest spin, with 1 unpaired electron in rev-vdW-DF2, but 3 in r²SCAN+rVV10. On the surface they all began from rev-vdW-DF2's spin, so one that favours another may bind it too weakly, by up to several tenths of an eV.", "On the clean face, the reactants are still whole on both sides of the saddle, so it only changes how they're bound. ", "The two faces' tops are bound in unlike ways, so their difference includes a change of path.", "In RPBE the reactant lies above the free molecule at this structure, so barriers and rates from that state mean little there."], "doubts": ["The barrier to getting through the layer from the gas has no estimate here, and may be what limits this step.", "Some of these results are doubtful; see the notes after them."], "notes_on_the_results": {"doubts": ["Co(Me-amd)2*, with the layer, moves an atom of the slab by about 0.99 Å, so it doesn't simply lie on the face as that was cut.", "Co(Me-amd)2* has a moment, but r²SCAN+rVV10 would make the whole slab a magnet. So that method ran without spin, and its energy includes rev-vdW-DF2's change with spin, of -0.08 eV.", "Co(Me-amd)2* on the clean face has a moment, but r²SCAN+rVV10 would make the whole slab a magnet. So that method ran without spin, and its energy includes rev-vdW-DF2's change with spin, of -0.06 eV.", "The top, with the layer, moves an atom of the slab by about 1.01 Å, so it doesn't simply lie on the face as that was cut.", "The top has a moment, but r²SCAN+rVV10 would make the whole slab a magnet. So that method ran without spin, and its energy includes rev-vdW-DF2's change with spin, of -0.24 eV.", "The clean face's top has a moment, but r²SCAN+rVV10 would make the whole slab a magnet. So that method ran without spin, and its energy includes rev-vdW-DF2's change with spin, of -0.05 eV."]}, "run_times": ["a search for a fragment's layers with the learned potential PET-MAD (248 atoms): 10,028 s on 16 vCPUs (AMD EPYC).", "anneals by molecular dynamics, and relaxations with a learned potential, and not DFT (188 atoms): 56 s on one shared H100.", "relaxations with a learned potential, and not DFT (188 atoms): 2 s on one shared H100.", "rev-vdW-DF2 relaxation of a slab in our DFT code, 5 runs (188 atoms): 391 to 707 s each on 16 vCPUs (AMD EPYC, Intel Xeon).", "rev-vdW-DF2 single point on a slab in our DFT code, with a search for lower electronic states, 4 runs (188 to 219 atoms): 62 to 1,710 s each on 16 vCPUs (AMD EPYC).", "a search for a fragment's poses with the learned potential PET-MAD (159 atoms): 3,220 s on 16 vCPUs (AMD EPYC).", "a search for a step's saddles with the learned potential PET-MAD, 4 runs (159 to 219 atoms): 2,891 to 11,486 s each on 16 vCPUs (AMD EPYC).", "a search for a fragment's poses among spectators with the learned potential PET-MAD (219 atoms): 3,188 s on 16 vCPUs (AMD EPYC).", "rev-vdW-DF2 search for a saddle and its ends in our DFT code, with the learned potential PET-MAD choosing the steps, 2 runs (219 atoms): 3,177 to 18,999 s each on 16 vCPUs (AMD EPYC, Intel Xeon).", "r²SCAN+rVV10 single point on a slab in our DFT code, with a search for lower electronic states, 2 runs (188 to 219 atoms): 432 to 589 s each on 16 vCPUs (AMD EPYC, Intel Xeon).", "optB88-vdW single point on a slab in our DFT code, with a search for lower electronic states, 2 runs (188 to 219 atoms): 97 to 1,158 s each on 16 vCPUs (AMD EPYC).", "RPBE single point on a slab in our DFT code, with a search for lower electronic states, 2 runs (188 to 219 atoms): 69 to 651 s each on 16 vCPUs (AMD EPYC).", "rev-vdW-DF2 force constants of an adsorbate by finite differences in our DFT code, 6 runs (219 atoms): 2,068 to 2,910 s each on 16 vCPUs (AMD EPYC, Intel Xeon)."]}